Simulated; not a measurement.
{"formula": "Y3MnB7", "space_group": "Cmcm", "property": "orbital make-up of the electronic states", "method": {"name": "r²SCAN, with Löwdin's projections of the states", "program": "our DFT code", "known_error": "In our tests on 61 crystals, our DFT code and VASP agreed within 0.05 eV on a centre and 1 point on a share nine times in ten, but another choice of orbitals often changes a share by 10 to 60% of itself, and typically moves a centre by 0.1 eV, or by 0.3 for an early metal's d and 0.7 for a metal's p."}, "notes": ["Our DFT code projects the states on free atoms' orbitals, made orthogonal by Löwdin's method, and our own script averages over energy, so counts and shares are approximate.", "A shell's centre is the mean energy of the middle 80% of its filled states, over all its element's atoms, and its marks are the means around their 10% and 90% points. Its count includes its share of the bonds, so a formally empty shell has one too.", "Energies are from the Fermi level, and states are counted down to −12 eV, or −17 for Y 4d and B 2p. A shell may have gaps between its marks, so its centre is a mean and needn't be a level. Weight in a distant band can pull a mark far out, and the centre too.", "Densities of states are of both spins, and are converged to about 5%, except beside narrow peaks and in dips. Those at the Fermi level are averaged over about 0.1 eV, so beside a steep edge they take in its tail.", "The rest of the states lies in shells that aren't named, such as most elements' outer s, or in no orbital, as between the atoms. Most metals' empty p shells aren't projected on, so their neighbours' counts and shares take in part of that weight.", "The d shell of Y is wide enough to take in part of the neighbours' states, so its weight in the filled states and at the Fermi level can be too high.", "The remaining notes are on the crystal's structure and ground state.", "r²SCAN can give a metal moments that are too large, or that the real one lacks, and can choose the wrong order."], "values": {"filled_shells": {"Y 4d": {"electrons_per_atom": 2.1, "centre_eV": -3.13, "lower_mark_eV": -8.5, "upper_mark_eV": -0.4}, "Mn 3d": {"electrons_per_atom": 5.7, "centre_eV": -2.52, "lower_mark_eV": -5.2, "upper_mark_eV": -0.8}, "B 2p": {"electrons_per_atom": 2.5, "centre_eV": -3.83, "lower_mark_eV": -8.3, "upper_mark_eV": -1.4}}, "states_at_the_fermi_level_per_eV_per_atom": 0.2, "mean_states_per_eV_per_atom_in_ranges_from_the_fermi_level": {"−1.5 to 0 eV": 0.29, "−0.3 to 0 eV": 0.26, "0 to 0.3 eV": 0.22, "0 to 1.5 eV": 0.32}, "shares_at_the_fermi_level_percent": {"Y 4d": 44, "Mn 3d": 29, "B 2p": 21, "the rest": 6}, "states_at_the_fermi_level_per_eV_per_atom_of_its_element": {"Y 4d": 0.33, "Mn 3d": 0.65, "B 2p": 0.067}}, "structure": {"cell": {"a": 3.418, "b": 15.795, "c": 9.35}, "sites": [["Y", "4c", 0, 0.2432, 0.25], ["Y", "8f", 0, 0.1054, 0.5604], ["Mn", "4c", 0, 0.0542, 0.25], ["B", "4c", 0, 0.4599, 0.25], ["B", "8f", 0, 0.2725, 0.5336], ["B", "8f", 0, 0.3694, 0.6522], ["B", "8f", 0, 0.4785, 0.5978]], "relaxed_in": "r²SCAN", "starting_structure": "a calculated one from the Materials Project"}, "ground_state": {"method": "r²SCAN", "program": "our DFT code", "energy_above_hull_meV_per_atom": 0, "magnetic_order": "antiferromagnetic"}, "notes_on_the_results": {"notes": ["Within 1.5 eV of the Fermi level the density of states, per eV and atom and averaged over about 0.1 eV, is highest (0.47) at the lower end of that range. Within 1.5 eV of the Fermi level it is lowest (0.20) at +0.05 eV."]}, "run_times": {"this_property": ["Our DFT code, r²SCAN single point with density of states (44 atoms, 120 k-points, 665-point k-mesh for the density of states, spin-polarised): 8.7 min on 16 vCPUs (Intel Xeon)."]}}